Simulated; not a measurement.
{"formula": "CsSrIrCl6", "space_group": "P312", "property": "band gap", "method": {"name": "HSE06, without phonons or spin–orbit coupling, but for the values that name the coupling", "program": "dft", "known_error": "We have no test on such crystals, and in our tests on nine compounds of Pd, Pt or Ir without moments, none an oxide, fluoride or chloride, HSE06 missed the measured gap by 0.3 eV on average, either way."}, "notes": ["If this gap lies between the filled and the empty d levels of Ir, excitations within that shell can absorb light far below it.", "HSE06's band edges were sought on its k-mesh, at points where the ground state's bands lie at or near their edges, and where its own levels pointed to a narrower gap. So a place that symmetry doesn't fix is usually taken from those bands, and is only rough.", "The change that spin–orbit coupling makes to the gap is from HSE06 made self-consistent with it.", "Coordinates of k are in the reciprocal axes of the conventional cell."], "values": {"band_gap_eV": 3.83, "gap_type": "indirect", "valence_top_at": "L", "conduction_bottom_at": "near k = (0.67, −0.33, 0.17)", "least_direct_gap_eV": 3.87, "least_direct_gap_at": "near k = (0.46, −0.23, 0.32)", "band_gap_with_spin_orbit_eV": 3.6, "gap_type_with_spin_orbit": "direct, or nearly so", "least_direct_gap_with_spin_orbit_eV": 3.6}, "structure": {"cell": {"a": 6.84, "c": 7.5}, "sites": [["Cs", "1a", 0, 0, 0], ["Sr", "1d", "1/3", "2/3", 0.5], ["Ir", "1f", "2/3", "1/3", 0.5], ["Cl", "6l", 0.3891, 0.0565, 0.6885]], "relaxed_in": "r²SCAN+rVV10", "starting_structure": "a calculated one from the Alexandria database"}, "ground_state": {"method": "r²SCAN+rVV10", "program": "dft", "energy_above_hull_meV_per_atom": 89, "band_gap_eV": 2.6, "band_gap_with_spin_orbit_eV": 2.37, "magnetic_order": "none"}, "run_times": {"this_property": ["HSE06 single point with band energies, 2 runs (9 atoms): 29 s (3×3×3 k-mesh, bands at 4 k-points) and 57 s (48 k-points, bands at 5 k-points) on 16 vCPUs (Intel Xeon).", "HSE06+SOC single point with band energies (9 atoms, 3×3×3 k-mesh, bands at 4 k-points): 3.8 min on 16 vCPUs (Intel Xeon).", "Together these used 84 vCPU-minutes."]}}